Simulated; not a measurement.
{"formula": "MnRhPtGa", "space_group": "Pmmm", "property": "Bader charges", "method": {"name": "r²SCAN, with Bader's analysis of the density", "program": "our DFT code", "known_error": "In our tests on over 100 crystals, our DFT code's and VASP's mean charges of an element differed by 0.01 e in the median, and by about 0.3 e at most, in perchlorates, where our DFT code's match a calculation with all the electrons."}, "notes": ["A Bader charge is not an oxidation state: in a salt it's usually smaller, and in an alloy it also counts how the atoms share the space.", "Our own script averages the atoms' charges, and gives any maximum of the density on a bond between two like atoms of a non-metal or metalloid to those atoms.", "Electrons between the atoms, as in an electride, count as an atom's unless the density has a maximum there.", "The values leave out spin–orbit coupling.", "The remaining notes are on the crystal's structure and ground state.", "r²SCAN can give a metal moments that are too large, or that the real one lacks, and can choose the wrong order."], "structure": {"cell": {"a": 3.409, "b": 4.052, "c": 4.125}, "sites": [["Mn", "1a", 0, 0, 0], ["Rh", "1d", 0.5, 0, 0.5], ["Pt", "1f", 0.5, 0.5, 0], ["Ga", "1g", 0, 0.5, 0.5]], "relaxed_in": "r²SCAN", "starting_structure": "a calculated one from the Alexandria database"}, "values": {"mean_charges_e": {"Mn": 0.95, "Rh": -0.56, "Pt": -1.03, "Ga": 0.64}, "mean_basin_volumes_Å3": {"Mn": 9.9, "Rh": 16.6, "Pt": 19.1, "Ga": 11.3}}, "ground_state": {"method": "r²SCAN", "program": "our DFT code", "energy_above_hull_meV_per_atom": 59, "magnetic_order": "antiferromagnetic"}, "run_times": {"this_property": ["Our DFT code, r²SCAN single point with Bader charges (8 atoms, 1,872 k-points, spin-polarised): 67 s on 16 vCPUs (Intel Xeon)."]}}